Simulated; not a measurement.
{"formula": "C10H10N4OS", "space_group": "P-1", "property": "electric field gradients and quadrupole couplings", "method": {"name": "r²SCAN+rVV10", "program": "dft", "known_error": "In our tests on 74 crystals, 83 quadrupole couplings of various elements lay typically 10% from the measured ones, and within 25% four times in five, though small ones can be far off."}, "notes": ["The gradients are for atoms at rest. Vzz is the tensor's principal value of largest size. A coupling is the size of eQVzz/h, for the isotope's tabulated quadrupole moment Q (Stone, IAEA, INDC(NDS)-0833, 2021). A site's number counts its element's sites in the structure's order.", "Our tests had no ²H, and no ¹⁴N in a molecule. Where water or a CH₃, NH₃ or NH₄ group turns, a measured coupling is an average, and can be far smaller.", "The remaining notes are on the crystal's structure and ground state.", "In a crystal of molecules, the gap in r²SCAN+rVV10 was typically 35 to 45% narrower than by G₀W₀ in our tests."], "caution": "Some of these results are doubtful; see the notes after them.", "structure": {"cell": {"a": 5.702, "b": 7.647, "c": 12.485, "alpha": 81.31, "beta": 76.36, "gamma": 73.68}, "sites": [["C", "2i", 0.0009, 0.3227, 0.1519], ["C", "2i", 0.0424, 0.6083, 0.7452], ["C", "2i", 0.1437, 0.332, 0.3177], ["C", "2i", 0.17, 0.7666, 0.2122], ["C", "2i", 0.206, 0.7106, 0.1006], ["C", "2i", 0.2221, 0.1989, 0.113], ["C", "2i", 0.2551, 0.801, 0.3729], ["C", "2i", 0.2711, 0.4768, 0.7028], ["C", "2i", 0.3674, 0.2098, 0.279], ["C", "2i", 0.4069, 0.141, 0.1768], ["H", "2i", 0.0239, 0.7342, 0.0797], ["H", "2i", 0.1044, 0.0208, 0.5831], ["H", "2i", 0.1121, 0.383, 0.3979], ["H", "2i", 0.1439, 0.6319, 0.8964], ["H", "2i", 0.2566, 0.1426, 0.0344], ["H", "2i", 0.3046, 0.5665, 0.0972], ["H", "2i", 0.2709, 0.0207, 0.8088], ["H", "2i", 0.3038, 0.4455, 0.6176], ["H", "2i", 0.3159, 0.7909, 0.0401], ["H", "2i", 0.5114, 0.1646, 0.3275], ["O", "2i", 0.3821, 0.9824, 0.8632], ["N", "2i", 0.022, 0.8925, 0.3621], ["N", "2i", 0.0315, 0.1259, 0.7355], ["N", "2i", 0.3502, 0.7151, 0.2753], ["N", "2i", 0.4274, 0.4026, 0.7663], ["S", "2i", 0.3905, 0.8048, 0.4777]], "relaxed_in": "r²SCAN+rVV10", "starting_structure": "a measured one from the Crystallography Open Database"}, "values": {"sites": {"C1": {"Vzz_1e21_V_per_m2": 3.17, "asymmetry": 0.09}, "C2": {"Vzz_1e21_V_per_m2": 1.84, "asymmetry": 0.49}, "C3": {"Vzz_1e21_V_per_m2": 3.09, "asymmetry": 0.19}, "C4": {"Vzz_1e21_V_per_m2": -2.42, "asymmetry": 0.09}, "C5": {"Vzz_1e21_V_per_m2": 1.46, "asymmetry": 0.13}, "C6": {"Vzz_1e21_V_per_m2": 2.22, "asymmetry": 0.31}, "C7": {"Vzz_1e21_V_per_m2": -1.59, "asymmetry": 0.14}, "C8": {"Vzz_1e21_V_per_m2": 3.68, "asymmetry": 0.41}, "C9": {"Vzz_1e21_V_per_m2": 1.99, "asymmetry": 0.28}, "C10": {"Vzz_1e21_V_per_m2": -3.66, "asymmetry": 0.21}, "H1": {"Vzz_1e21_V_per_m2": 2.81, "asymmetry": 0.05, "isotope": "2H", "quadrupole_coupling_size_MHz": 0.194, "highest_NQR_line_MHz": 0.148}, "H2": {"Vzz_1e21_V_per_m2": 2.78, "asymmetry": 0.22, "isotope": "2H", "quadrupole_coupling_size_MHz": 0.192, "highest_NQR_line_MHz": 0.155}, "H3": {"Vzz_1e21_V_per_m2": 2.85, "asymmetry": 0.06, "isotope": "2H", "quadrupole_coupling_size_MHz": 0.197, "highest_NQR_line_MHz": 0.151}, "H4": {"Vzz_1e21_V_per_m2": 2.88, "asymmetry": 0.05, "isotope": "2H", "quadrupole_coupling_size_MHz": 0.199, "highest_NQR_line_MHz": 0.151}, "H5": {"Vzz_1e21_V_per_m2": 2.79, "asymmetry": 0.08, "isotope": "2H", "quadrupole_coupling_size_MHz": 0.193, "highest_NQR_line_MHz": 0.148}, "H6": {"Vzz_1e21_V_per_m2": 2.8, "asymmetry": 0.04, "isotope": "2H", "quadrupole_coupling_size_MHz": 0.193, "highest_NQR_line_MHz": 0.147}, "H7": {"Vzz_1e21_V_per_m2": 2.84, "asymmetry": 0.19, "isotope": "2H", "quadrupole_coupling_size_MHz": 0.196, "highest_NQR_line_MHz": 0.156}, "H8": {"Vzz_1e21_V_per_m2": 2.64, "asymmetry": 0.08, "isotope": "2H", "quadrupole_coupling_size_MHz": 0.182, "highest_NQR_line_MHz": 0.141}, "H9": {"Vzz_1e21_V_per_m2": 2.74, "asymmetry": 0.04, "isotope": "2H", "quadrupole_coupling_size_MHz": 0.19, "highest_NQR_line_MHz": 0.144}, "H10": {"Vzz_1e21_V_per_m2": 2.9, "asymmetry": 0.09, "isotope": "2H", "quadrupole_coupling_size_MHz": 0.201, "highest_NQR_line_MHz": 0.155}, "O": {"Vzz_1e21_V_per_m2": 14.3, "asymmetry": 0.58, "isotope": "17O", "quadrupole_coupling_size_MHz": 8.87, "highest_NQR_line_MHz": 2.52}, "N1": {"Vzz_1e21_V_per_m2": -7.42, "asymmetry": 0.82, "Vzz_axis": "at 89° to the line to its nearest atom, an H", "isotope": "14N", "quadrupole_coupling_size_MHz": 3.67, "highest_NQR_line_MHz": 3.5}, "N2": {"Vzz_1e21_V_per_m2": 7.95, "asymmetry": 0.84, "Vzz_axis": "at 55° to its shortest bond (to C)", "isotope": "14N", "quadrupole_coupling_size_MHz": 3.93, "highest_NQR_line_MHz": 3.77}, "N3": {"Vzz_1e21_V_per_m2": -7.14, "asymmetry": 0.49, "Vzz_axis": "at 89° to its shortest bond (to N)", "isotope": "14N", "quadrupole_coupling_size_MHz": 3.53, "highest_NQR_line_MHz": 3.08}, "N4": {"Vzz_1e21_V_per_m2": -10.3, "asymmetry": 0.86, "Vzz_axis": "at 40° to its shortest bond (to C)", "isotope": "14N", "quadrupole_coupling_size_MHz": 5.07, "highest_NQR_line_MHz": 4.89}, "S": {"Vzz_1e21_V_per_m2": 22.4, "asymmetry": 0.46, "isotope": "33S", "quadrupole_coupling_size_MHz": 37.6, "highest_NQR_line_MHz": 19.5}}}, "ground_state": {"method": "r²SCAN+rVV10", "program": "dft", "energy_above_hull_meV_per_atom": 248, "magnetic_order": "none"}, "notes_on_the_results": {"notes": ["By Löwdin's projections, N1's p orbital along the axis of Vzz holds 1.52 electrons, and the two across it 1.18 each on average; N2's p orbital along the axis of Vzz holds 1.00 electrons, and the two across it 1.40 each on average; N4's p orbital along the axis of Vzz holds 1.57 electrons, and the two across it 1.11 each on average. These counts move charge from anions to cations, so they compare only between sites with like neighbours, and to about 0.03 electron. In our tests such counts followed large changes of a gradient, but not always those of about 10%.", "Where the asymmetry is near 1, Vzz's sign and axis say little."]}, "run_times": {"this_property": ["r²SCAN+rVV10 single point with electric field gradients (52 atoms, 100 k-points): 27 s on 16 vCPUs (AMD EPYC).", "r²SCAN+rVV10 single point (52 atoms, 100 k-points): 43 s on 16 vCPUs (AMD EPYC).", "Together these used 19 vCPU-minutes."]}}